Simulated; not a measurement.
{"formula": "Cs3LaPm2S6", "space_group": "C2/m", "property": "relaxed structure and formation energy", "method": {"name": "r²SCAN+rVV10", "program": "our DFT code"}, "notes": ["A learned potential took the relaxation's first steps, and DFT finished it. No distortion of lower symmetry was looked for, except any that an order of spins or orbitals brings, so the crystal may be unstable against one.", "The hull is built from a list of measured and predicted phases of these elements, in the same method. Most of those were relaxed by a learned potential and then loosely by DFT, which in a few left the potential's cell as it was.", "The density takes Pm's mass number as 145.", "A label such as Cs1 counts that element's sites, in the structure's order.", "The formation energy is relative to bcc Cs, double hcp La, double hcp Pm and orthorhombic S₈.", "Our list of phases has no other structure of this formula, so none was compared.", "Pm is calculated as trivalent, with its 4f electrons held in the core, so their moment and levels are left out. Its PAW file is pslibrary's, regenerated with an added f projector that was set by agreement with VASP.", "Holding 4f in the core leaves false steps in formation energy from one lanthanide to the next. The energy above the hull mostly cancels these steps. A frozen 4f shell overstates the lanthanides' contraction. In our r²SCAN tests against measured cells, insulators' volumes were typically 2% too large with Pr or Nd and 1 to 2% too small with Dy to Tm, against 0.5% too large with Y, La or Lu.", "Promethium has no stable isotope, so this crystal is radioactive.", "The gap in r²SCAN+rVV10 is usually too narrow, but the 4f levels that are left out, above all Pr's and Tb's, can really lie inside a wide gap, and make the real one narrower still."], "structure": {"cell": {"a": 7.309, "b": 12.659, "c": 8.404, "beta": 106.85}, "sites": [["Cs", "2a", 0, 0, 0], ["Cs", "4g", 0, 0.3341, 0], ["La", "2d", 0, 0.5, 0.5], ["Pm", "4h", 0, 0.1667, 0.5], ["S", "4i", 0.2234, 0, 0.6878], ["S", "8j", 0.2324, 0.3304, 0.6882]], "relaxed_in": "r²SCAN+rVV10", "before_relaxation": {"source": "a calculated one from the Alexandria database", "space_group": "C2/m", "cell": {"a": 7.384, "b": 12.79, "c": 8.454, "beta": 106.92}, "sites": [["Cs", "2a", 0, 0, 0], ["Cs", "4g", 0, 0.3336, 0], ["La", "2d", 0, 0.5, 0.5], ["Pm", "4h", 0, 0.1667, 0.5], ["S", "4i", 0.2231, 0, 0.6856], ["S", "8j", 0.2314, 0.3306, 0.6859]]}}, "values": {"formation_energy_eV_per_atom": -2.16, "energy_above_hull_meV_per_atom": 3, "band_gap_eV": 2.52, "gap_is_direct": false, "least_direct_gap_eV": 2.72, "density_g_per_cm3": 4.55, "volume_Å3_per_atom": 31.01, "magnetic_order_without_4f_moments": "none", "dimensions_of_bonding": 3, "is_polar": false, "nearest_neighbours_Å": {"Pm–S": 2.85, "La–S": 2.9, "Cs–S": 3.47}, "neighbours": {"Cs1": "6 S (2 at 3.47 and 4 at 3.51 Å)", "Cs2": "6 S (2 at 3.47 and 4 at 3.51 Å)", "La": "6 S (2 at 2.90 and 4 at 2.91 Å) [LaS₆ octahedron, angles 85 to 95°]", "Pm": "6 S at 2.85 Å [PmS₆ octahedron, angles 84 to 94°]", "S1": "2 Pm at 2.85 Å, 1 La at 2.90 Å and 3 Cs (1 at 3.47 and 2 at 3.51 Å)", "S2": "2 Pm at 2.85 Å, 1 La at 2.91 Å and 3 Cs (1 at 3.47 and 2 at 3.51 Å)"}, "lowest_mixture_of_other_formulas": [{"formula": "CsPmS2", "space_group": "P6_3/mmc", "share_of_atoms": 0.667, "formation_energy_eV_per_atom": -2.147, "structure_is_by_analogy": true}, {"formula": "CsLaS2", "space_group": "R-3m", "share_of_atoms": 0.333, "formation_energy_eV_per_atom": -2.194, "structure_is_from": "the Materials Project"}], "energy_above_that_mixture_meV_per_atom": 3}, "notes_on_the_results": {"notes": ["Through its 6 S, La shares edges with 6 Pm. Through its 6 S, Pm shares edges with 3 La and 3 Pm. That count leaves out Cs.", "No moments survive from a start with parallel spins.", "The band gap is indirect, from Γ to the zone-boundary point k = (0, 1, 0). The least direct gap lies at a point near k = (0.5, 0.39, −0.5). Here k is in the reciprocal axes of the conventional cell."], "on_the_method": {"known_error": "On compounds with a large volume per atom in our tests, it missed measured formation enthalpies by 0.06 eV per atom and volumes by 1.7% on average. Its competing phases and elements may have used any of our builds. Put on one zero, their energies agreed within 0.13 meV per atom in nine of ten, but about one magnetic run in fifty ended in another state."}}, "run_times": {"relaxation_and_ground_state": ["The learned potential PET-OMat, first guess at the structure, which DFT may not use (12 atoms): 13 s on 4 vCPUs (AMD EPYC).", "Our DFT code, r²SCAN+rVV10 single point (12 atoms, 24 k-points, spin-polarised): 15 s on 4 vCPUs (Intel Xeon).", "Our DFT code, r²SCAN+rVV10 single point (12 atoms, 100 k-points): 12 s on 16 vCPUs (Intel Xeon).", "Our DFT code, r²SCAN+rVV10 relaxation (12 atoms, 24 k-points, 5 steps): 9 s on 16 vCPUs (Intel Xeon).", "Our DFT code, r²SCAN+rVV10 single point with band energies, 3 runs (12 atoms, 24 k-points): from 9 s (bands at 36 k-points) to 10 s (bands at 77 k-points) on 16 vCPUs (Intel Xeon), summing to 28 s.", "Together these used 15 vCPU-minutes."]}}